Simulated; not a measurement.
{"material": "amorphous InGaZnO₄", "defect": "W in place of Ga", "method": "These results are calculated by density functional theory, in the hybrid HSE06 unless a key names another functional. The film is modelled by 6 periodic cells, with no surface, which were chosen from 8 for a low energy and a wide gap. First the learned potential PET-MAD-S 1.6 quenched them from the melt at about 60 K/ps, with springs to keep hot anions from pairing. r²SCAN then aged each by keeping whichever of over 100 local disturbances lowered it, and r²SCAN+rVV10 relaxed it to zero stress. Plain r²SCAN then relaxed its atoms once more. Each site is a random Ga atom of a cell. The film only relaxes about the defect, and isn't melted or annealed with it, so an impurity that was there during growth may be bonded otherwise. Our plane-wave PAW DFT code relaxed each charge at fixed volume and spin, first in r²SCAN (500 eV) from distorted starts and from the neighbouring charges' structures, and then in HSE06 (450 eV) from the best of those, at the k-point (¼, ¼, ¼), with Γ too for the band edges. Spin–orbit coupling and zero-point motion are left out. Charged cells have Kumagai and Oba's correction, and vertical levels that of Gake et al., both in our own code, with the film's dielectric constants from perturbation theory in r²SCAN, at Γ in one to three of its cells.", "known_error": "In our tests, mostly on vacancies, H and main-group guests in oxides and nitrides, a site's thermodynamic level in HSE06 moved by 0.05 eV in VASP at the same structures (root mean square), by 0.2 in a cell four times as large, and by 0.2 with 60% more starts, which moved a mean of six sites by 0.1. Most hardly moved, and a few by 1 eV or more. Those starts moved HSE06's vertical levels by 0.4 eV, and formation energies in both HSE06 and r²SCAN by 0.2, apart from two sites in Si₃N₄. Where we compared them, HSE06's gaps of such cells lay from about 1.5 eV under measured ones (SiO₂ and AlN) to about 1 over (Nb₂O₅), so whether a level near an edge is in a real film's gap isn't settled.", "check_against_measurements": "In HSE06, eleven vertical levels in amorphous oxides were 0.9 eV from measured absorption, photoemission and detrapping energies (root mean square), which misses our bar of 0.6, though an absorption also has the attraction that these leave out. The error in a change was 1.2 eV, against 2.1 for predicting none. HSE06's thermodynamic levels in two silicate glasses failed against redox potentials in melts: under 80% of pairs were in order, and changes were worse than predicting none. A melt compensates each charge and these cells don't, and the errors follow the defect's charge, by about 1 eV for each unit.", "definitions": "A level is the Fermi level at which two relaxed charges are equal in energy, whatever barrier lies between them. A vertical level keeps the atoms of its first charge, and has no attraction between electron and hole. Each method's edges are its own highest filled and lowest empty levels of the same cell with nothing added. They can be tail states, and they and the film's own traps can lie on the miscoordinated atoms that a fast quench leaves. U is the level at which a charge gains an electron less that at which it loses one. It is given only at sites where every carrier is on or beside the defect, and the spin on the W changes in both steps with no bond between anions made or broken, so its mean needn't be the difference of the mean levels. A carrier counts as spread if under about half of it lies in a sphere of 15 atoms' volume. So small a cell can't hold a shallow, hydrogen-like state. A state with no unpaired electron is spin-restricted. Each method has its own state of each charge, which is the lowest that it found, except that one with a spread carrier has to be 0.7 eV lower to count, and one with a carrier trapped elsewhere 0.5 eV. Charges that weren't tried can be lower, as the film itself can trap further carriers. A bond is any contact within 0.45 Å of the covalent radii's sum that no third atom bridges at over 80°. Formation energies have the Fermi level at the method's own valence edge, and exchange atoms with bcc W and α-Ga. They leave out what the glass itself gained, where undoing the defect shows a gain. If the W held all the change, its formal valence would be the charge plus 3. An atom's spin or share is that in its Voronoi cell.", "charges_tried": ["+3", "+2", "+1", "0", "−1"], "site": "5 of 6", "place_angstrom": [8.9, 9.95, 2.84], "bonds_of_the_Ga_that_was_there_in_r2scan": "O at 1.84, O at 1.84, O at 1.86, O at 1.91, O at 2.33 Å", "the_host_cells_atoms_by_number_of_bonds_in_r2scan": {"Ga": {"4": 8, "5": 6, "6": 1}, "In": {"5": 9, "6": 6}, "O": {"3": 26, "4": 33, "5": 1}, "Zn": {"4": 9, "5": 6}}, "structure_before_relaxing_made_from_the_r2scan_host": {"lattice_angstrom": [[10.6, -0.059, 0.395], [-0.066, 11.175, 0.141], [0.393, 0.138, 10.858]], "positions_angstrom": {"Ga1": [1.38, 1.58, 4.5], "Ga2": [7.53, 7.0, 7.79], "Ga3": [9.62, 3.79, 11.62], "Ga4": [6.83, 8.03, 1.94], "Ga5": [9.24, 5.79, 5.77], "Ga6": [1.79, 3.6, 10.09], "Ga7": [7.7, 9.01, 9.91], "Ga8": [10.63, 9.94, 10.48], "Ga9": [6.16, 10.02, 4.34], "Ga10": [10.18, 0.3, 7.82], "Ga11": [4.55, 5.73, 8.02], "Ga12": [0.6, 0.94, 1.08], "Ga13": [3.79, 7.86, 2.95], "Ga14": [2.96, 10.73, 3.1], "In15": [4.74, 8.88, 8.29], "In16": [4.04, 1.18, 6.01], "In17": [5.61, 6.95, 5.17], "In18": [6.97, 5.19, 2.85], "In19": [2.23, 6.42, 6.03], "In20": [8.05, 1.34, 9.71], "In21": [6.56, 4.03, 5.97], "In22": [4.73, 2.64, 8.94], "In23": [10.04, 5.07, 8.82], "In24": [2.7, 0.05, 8.93], "In25": [8.59, 1.82, 3.44], "In26": [10.65, 8.45, 7.77], "In27": [0.81, 7.82, 3.64], "In28": [9.82, 7.12, 0.9], "In29": [0.23, 4.5, 3.02], "O30": [0.6, 2.84, 11.37], "O31": [8.21, 6.08, 9.19], "O32": [2.21, 4.14, 2.46], "O33": [0.51, 6.43, 2.05], "O34": [2.48, 11.25, 4.87], "O35": [0.88, 3.6, 8.49], "O36": [1.32, 8.24, 10.39], "O37": [10.33, 5.34, 10.89], "O38": [8.12, 6.76, 2.06], "O39": [5.58, 7.15, 3.04], "O40": [2.74, 2.77, 5.14], "O41": [0.54, 1.57, 6.31], "O42": [2.83, 6.67, 3.99], "O43": [5.39, 4.55, 9.18], "O44": [3.86, 10.44, 7.25], "O45": [8.47, 1.33, 7.61], "O46": [1.84, 1.09, 2.49], "O47": [6.68, 8.7, 5.5], "O48": [3.15, 2.37, 10.46], "O49": [8.86, 3.96, 2.55], "O50": [7.97, 11.05, 4.67], "O51": [1.2, -0.35, -0.07], "O52": [6.78, 8.56, 8.34], "O53": [3.13, 1.77, 7.86], "O54": [9.65, 8.81, 4.06], "O55": [5.58, 0.54, 4.77], "O56": [8.51, 3.34, 10.25], "O57": [6.19, 5.92, 7.02], "O58": [2.16, 9.14, 2.52], "O59": [5.65, 2.38, 6.96], "O60": [4.06, 10.01, 10.06], "O61": [4.07, 7.58, 6.56], "O62": [4.29, 9.35, 4.07], "O63": [10.51, 2.56, 4.36], "O64": [3.48, 7.29, 1.2], "O65": [7.12, 10.67, 10.28], "O66": [7.86, 2.65, 5.19], "O67": [10.95, 5.73, 5.14], "O68": [5.98, 4.92, 0.96], "O69": [9.68, 0.44, 2.34], "O70": [9.35, 9.18, 1.2], "O71": [4.34, 11.2, 1.99], "O72": [1.4, 8.38, 5.66], "O73": [4.21, 7.08, 9.25], "O74": [0.95, 6.62, 7.83], "O75": [9.0, 7.33, 6.73], "O76": [7.11, 1.85, 1.99], "O77": [5.32, 4.84, 4.45], "O78": [6.61, 8.07, 11.09], "O79": [1.01, 10.21, 8.31], "O80": [9.51, 10.02, 7.08], "O81": [9.87, 11.61, 9.85], "O82": [7.02, 9.69, 2.68], "O83": [9.47, 8.56, 9.65], "O84": [2.6, 5.19, 10.42], "O85": [4.55, 2.83, 2.53], "O86": [6.02, 1.85, 10.33], "O87": [9.13, 4.42, 7.02], "O88": [7.72, 5.6, 4.8], "O89": [3.25, 4.88, 7.04], "Zn90": [2.38, 8.95, 0.52], "Zn91": [7.26, 0.97, 6.08], "Zn92": [7.14, 4.77, 10.0], "Zn93": [3.66, 4.05, 3.83], "Zn94": [3.07, 9.4, 5.75], "Zn95": [8.57, 9.28, 5.63], "Zn96": [1.99, 3.18, 6.99], "Zn97": [5.28, 6.62, 10.97], "Zn98": [5.12, -0.26, 0.12], "Zn99": [5.55, 1.21, 2.92], "Zn100": [2.28, 5.76, 1.36], "Zn101": [5.82, 2.95, 1.01], "Zn102": [2.97, 2.49, 1.53], "Zn103": [9.54, 2.65, 6.36], "Zn104": [2.14, 6.77, 9.43], "W105": [8.9, 9.95, 2.84]}}, "gap_in_hse06_ev": 2.5, "gap_in_r2scan_ev": 1.34, "levels": [{"charges": "+3/+2", "above_valence_edge_in_hse06_ev": 2.45, "below_conduction_edge_in_hse06_ev": 0.06}, {"charges": "+2/+1", "above_valence_edge_in_hse06_ev": null, "below_conduction_edge_in_hse06_ev": null, "notes_on_hse06": ["Here there is no value, as a carrier is spread over the cell at charge +1."]}, {"charges": "+1/0", "above_valence_edge_in_hse06_ev": null, "below_conduction_edge_in_hse06_ev": null, "notes_on_hse06": ["Here there is no value, as a carrier is spread over the cell at charge +1 and 0."]}, {"charges": "0/−1", "above_valence_edge_in_hse06_ev": null, "below_conduction_edge_in_hse06_ev": null, "notes_on_hse06": ["Here there is no value, as a carrier is spread over the cell at charge 0 and −1."]}], "vertical_levels": [{"from_charge": "+2", "to_charge": "+3", "above_valence_edge_in_hse06_ev": 1.32, "below_conduction_edge_in_hse06_ev": 1.19}], "states_in_hse06": [{"charge": "+3", "unpaired_electrons": 0, "lowest_of_the_charges_tried_at_fermi_levels": "below 2.45 eV", "formation_energy_in_r2scan_ev": -4.46, "correction_included_in_hse06_ev": 1.66, "bonds_of_the_added_W": "O at 1.77, O at 1.84, O at 1.85, O at 1.87, O at 1.92 Å", "unpaired_electrons_tried_in_either_method": [0], "starts": {"HSE06": 1, "r²SCAN": 6}, "largest_force_ev_per_angstrom": 0.011, "relaxed_positions_of_atoms_that_moved_over_0.15_angstrom": {"Ga9": [5.84, 9.9, 4.32], "Ga12": [0.74, 1.0, 0.99], "In25": [8.69, 2.03, 3.43], "O38": [8.16, 6.92, 2.07], "O50": [8.3, 11.1, 4.44], "O55": [5.74, 0.44, 4.85], "O62": [4.13, 9.27, 4.12], "O69": [9.85, 0.46, 2.39], "O70": [9.38, 9.42, 1.37], "O71": [4.48, 11.01, 2.12], "O76": [7.22, 1.76, 2.03], "Zn91": [7.13, 1.1, 6.22], "Zn95": [8.32, 9.19, 5.94], "W105": [8.88, 10.07, 3.02]}}, {"charge": "+2", "unpaired_electrons": 1, "carriers": "on or beside the defect", "lowest_of_the_charges_tried_at_fermi_levels": "above 2.45 eV", "correction_included_in_hse06_ev": 0.84, "bonds_of_the_added_W": "O at 1.78, O at 1.89, O at 1.95, O at 1.95, O at 1.95 Å", "atoms_with_most_spin": [{"atom": "W105", "spin": 0.71}], "unpaired_electrons_tried_in_either_method": [1], "starts": {"HSE06": 2, "r²SCAN": 9}, "largest_force_ev_per_angstrom": 0.019, "relaxed_positions_of_atoms_that_moved_over_0.15_angstrom": {"Ga9": [5.93, 9.93, 4.31], "O50": [8.14, 11.07, 4.47], "O71": [4.44, 11.07, 2.08], "Zn91": [7.16, 1.06, 6.15], "Zn95": [8.37, 9.25, 5.86], "W105": [8.89, 10.0, 3.02]}}, {"charge": "+1", "unpaired_electrons": 2, "carriers": "some spread over the cell", "bonds_of_the_added_W": "O at 1.78, O at 1.89, O at 1.95, O at 1.95, O at 1.95 Å", "atoms_with_most_spin": [{"atom": "W105", "spin": 0.71}], "other_minima": [{"uncorrected_energy_over_this_in_hse06_ev": 0.01, "unpaired_electrons": 0}], "unpaired_electrons_tried_in_either_method": [0, 2], "starts": {"HSE06": 4, "r²SCAN": 13}, "largest_force_ev_per_angstrom": 0.032, "relaxed_positions_of_atoms_that_moved_over_0.15_angstrom": {"Ga9": [5.93, 9.94, 4.3], "O50": [8.15, 11.07, 4.47], "O71": [4.44, 11.08, 2.08], "Zn91": [7.14, 1.07, 6.17], "Zn95": [8.37, 9.26, 5.86], "W105": [8.89, 10.0, 3.02]}}, {"charge": "0", "unpaired_electrons": 1, "carriers": "some spread over the cell", "bonds_of_the_added_W": "O at 1.78, O at 1.89, O at 1.95, O at 1.95, O at 1.95 Å", "atoms_with_most_spin": [{"atom": "W105", "spin": 0.7}], "other_minima": [{"uncorrected_energy_over_this_in_hse06_ev": 0.68, "unpaired_electrons": 3}, {"uncorrected_energy_over_this_in_hse06_ev": 0.81, "unpaired_electrons": 3}], "unpaired_electrons_tried_in_either_method": [1, 3], "starts": {"HSE06": 4, "r²SCAN": 13}, "largest_force_ev_per_angstrom": 0.02, "relaxed_positions_of_atoms_that_moved_over_0.15_angstrom": {"Ga9": [5.92, 9.94, 4.3], "O50": [8.16, 11.07, 4.47], "O71": [4.44, 11.08, 2.08], "Zn91": [7.14, 1.07, 6.18], "Zn95": [8.36, 9.27, 5.87], "W105": [8.89, 10.0, 3.02]}}, {"charge": "−1", "unpaired_electrons": 2, "carriers": "some spread over the cell", "bonds_of_the_added_W": "O at 1.88, O at 1.90, O at 1.95, O at 2.00, O at 2.11 Å", "atoms_with_most_spin": [{"atom": "W105", "spin": 1.43}, {"atom": "O70", "spin": 0.13, "from_the_added_atom_angstrom": 2.0, "bonds": "Ga at 1.91, W at 2.00, In at 2.14 Å"}], "other_minima": [{"uncorrected_energy_over_this_in_hse06_ev": 0.45, "unpaired_electrons": 0}, {"uncorrected_energy_over_this_in_hse06_ev": 0.74, "unpaired_electrons": 4}], "unpaired_electrons_tried_in_either_method": [0, 2, 4], "starts": {"HSE06": 6, "r²SCAN": 14}, "largest_force_ev_per_angstrom": 0.012, "relaxed_positions_of_atoms_that_moved_over_0.15_angstrom": {"Ga9": [5.96, 9.95, 4.36], "W105": [8.82, 10.06, 2.95]}}]}